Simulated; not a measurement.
{"material": "amorphous Zr₅₅Hf₂₆Si₁₉ oxide", "family": "amorphous high-κ oxides", "design": {"base": "Zr", "second": "Hf", "second_percent": 26, "third": "Si", "third_percent": 19, "fourth": null, "fourth_percent": 0, "nitrogen": 0}, "nominal_atomic_percent": {"Hf": 8.67, "O": 66.67, "Si": 6.33, "Zr": 18.33}, "method": "One cell of this glass, which learned potentials quenched from the melt and DFT then relaxed. One cell's values scatter about the glass's. Springs kept the hot anions from pairing. So fast a quench leaves more disorder than a real glass has, and the composition may really crystallise or unmix. VASP then calculated the cells in r²SCAN+rVV10 at one k-point, without spin. A cell counts as relaxed if no force is over 0.15 eV/Å. A learned potential proposes how the ions follow a strain or a field, and directions in which it slides are pinned. That can leave one cell's modulus a fifth too high. The moduli are Voigt's averages, an upper bound. Neighbours are counted within 1.32 times the cation's usual distance to its three nearest anions, and their means are over the cations. The mean bond length averages each kind of bond's median. The formation energy is from the elements' crystals and molecules, whose runs had their own cutoff and k-meshes, with no correction. The electrons' responses are plain r²SCAN's. The spectrum is of independent electrons on a finer mesh, with the empty bands raised by HSE06's shift. Tauc's line is fitted where α is 30,000 to 200,000 per cm, and no gap is given where it ends well below the cells' lowest transitions. The index is at 633 nm, from ε∞ in a finite field, with that spectrum's dispersion.", "check_against_measurements": {"summary": "Against measurements on dense films and bulk glasses of oxides and oxynitrides, this method's mean error, and its root-mean-square error in a change, were: density 1% low and 5% (45 cases); Young's modulus 18% low and 21% (29 cases); index 1% high and 3% (34 cases); dielectric constant κ 3% low and 37% (76 cases); Tauc gap 13% low and 23% (31 cases, and 1 with no value). Over amorphous materials of all sorts, they were 1% high and 2% for 50 bond lengths, and 1% high and 13% for 53 coordination numbers. No formation energy or thermal conductivity was compared.", "properties": {"density": {"bar": "met", "least_change_taken_as_resolved": "12%"}, "Young's modulus": {"bar": "missed, with an error in a change of 21% (23% among films), against a bar of 11% and 64% for predicting no change", "least_change_taken_as_resolved": "26%"}, "refractive index": {"bar": "missed, with an error in a change of 4.1% among films, against a bar of 3.5% and 19% for predicting no change", "least_change_taken_as_resolved": "7%"}, "dielectric constant κ": {"bar": "missed, with an error in a change of 37% (45% among films), against a bar of 15% and 90% for predicting no change", "least_change_taken_as_resolved": "57%"}, "Tauc gap": {"bar": "missed, with an error in a change of 23%, against a bar of 9% and 39% for predicting no change", "least_change_taken_as_resolved": "26%"}, "mean bond length": {"bar": "missed, with an error in a change of 2.7% among films, against a bar of 2% and 22% for predicting no change", "least_change_taken_as_resolved": "4%"}, "mean coordination number": {"bar": "missed, with an error in a change of 13% (15% among films), against a bar of 10% and 69% for predicting no change", "least_change_taken_as_resolved": "17%"}}}, "known_limit": "In the comparison with measurements, five of nine films with much La or Zr had a calculated κ of 1.6 to 1.8 times the measured one, though two of LaLuO₃ had a third too little. So a rise in κ that comes from adding either may not be real.", "atoms_in_the_cell": {"Hf": 8, "O": 66, "Si": 7, "Zr": 18}, "density_g_per_cm3": 5.653, "youngs_modulus_gpa": 121.037, "mean_coordination": 5.667, "mean_bond_length_angstrom": 2.046, "formation_energy_ev_per_atom": -3.506, "bulk_modulus_gpa": 95.454, "shear_modulus_gpa": 46.962, "failures": [], "structure_from_the_learned_potential": {"cubic_cell_side_angstrom": 10.825, "positions_angstrom": {"Hf": [[1.042, 7.211, 0.852], [3.462, 9.968, 7.72], [7.509, 2.317, 4.263], [5.119, 4.896, 5.803], [3.171, 6.128, 8.935], [0.65, 8.438, 8.403], [6.37, 4.786, 8.848], [10.503, 3.675, 1.933]], "O": [[5.561, 3.093, 5.009], [0.39, 3.073, 6.113], [8.564, 7.813, 4.139], [1.394, 5.526, 5.049], [8.614, 1.101, 10.541], [5.16, 0.775, 7.122], [0.746, 2.081, 2.721], [10.349, 8.599, 6.791], [7.483, 9.261, 5.838], [7.635, 6.17, 9.737], [9.285, 6.058, 6.429], [5.518, 9.877, 8.916], [5.093, 6.714, 9.134], [9.978, 8.133, 1.37], [7.512, 6.095, 1.849], [3.806, 2.396, 0.125], [2.382, 6.209, 10.682], [0.583, 1.857, 8.906], [4.418, 4.483, 9.732], [0.837, 0.156, 4.911], [1.737, 6.898, 2.789], [9.094, 3.706, 0.442], [9.023, 2.234, 2.623], [3.623, 9.023, 2.991], [6.029, 1.043, 1.229], [6.334, 3.83, 0.152], [3.82, 5.395, 4.08], [10.703, 7.053, 9.798], [2.709, 0.455, 1.156], [5.676, 1.619, 9.457], [2.899, 8.215, 8.516], [4.254, 4.149, 1.774], [1.516, 10.222, 7.615], [2.952, 1.941, 6.69], [6.842, 3.466, 2.722], [0.021, 0.304, 0.915], [6.481, 5.802, 7.054], [6.176, 8.881, 2.851], [1.292, 6.466, 7.653], [1.502, 9.072, 0.122], [1.048, 9.821, 2.683], [3.501, 5.805, 6.737], [6.227, 0.649, 4.319], [9.903, 9.629, 9.163], [3.582, 10.261, 5.633], [7.949, 3.564, 8.697], [10.496, 4.133, 9.011], [1.095, 3.267, 0.338], [4.829, 6.876, 1.834], [3.357, 0.536, 9.158], [6.406, 5.967, 4.573], [2.294, 3.881, 8.778], [7.725, 8.182, 7.951], [10.484, 5.651, 1.129], [8.79, 10.283, 2.351], [4.726, 9.176, 0.589], [8.817, 0.618, 4.622], [2.212, 7.895, 5.592], [3.394, 1.699, 3.567], [9.844, 4.922, 3.495], [1.718, 4.314, 2.718], [8.402, 3.425, 5.557], [7.672, 0.545, 8.129], [9.838, 0.887, 7.209], [7.504, 9.02, 0.079], [5.15, 3.689, 7.508]], "Si": [[0.983, 3.304, 9.534], [4.722, 3.731, 0.304], [6.117, 0.504, 8.377], [2.068, 6.44, 6.241], [2.26, 5.569, 3.578], [1.401, 10.324, 1.142], [4.833, 8.473, 2.057]], "Zr": [[7.538, 2.358, 1.037], [9.463, 5.456, 10.1], [4.591, 0.288, 0.093], [6.557, 8.05, 9.525], [9.137, 6.734, 2.589], [9.257, 9.841, 0.298], [10.344, 0.534, 3.228], [0.932, 1.258, 6.641], [4.482, 1.318, 5.151], [10.044, 4.496, 5.497], [8.916, 9.863, 7.224], [3.826, 2.472, 8.458], [5.82, 5.381, 2.696], [2.264, 9.407, 4.331], [9.21, 2.014, 8.836], [2.63, 2.543, 1.99], [7.508, 9.835, 3.888], [7.726, 7.124, 6.019]]}}, "structure_relaxed_by_dft": {"cubic_cell_side_angstrom": 10.829, "positions_angstrom": {"Hf": [[1.049, 7.217, 0.858], [3.468, 9.978, 7.713], [7.514, 2.316, 4.267], [5.121, 4.894, 5.81], [3.174, 6.138, 8.944], [0.653, 8.44, 8.397], [6.373, 4.778, 8.847], [10.504, 3.687, 1.948]], "O": [[5.581, 3.088, 5.018], [0.393, 3.076, 6.144], [8.563, 7.822, 4.149], [1.394, 5.522, 5.058], [8.63, 1.114, 10.552], [5.173, 0.747, 7.106], [0.743, 2.093, 2.731], [10.349, 8.597, 6.782], [7.475, 9.272, 5.846], [7.638, 6.171, 9.729], [9.282, 6.048, 6.456], [5.51, 9.884, 8.931], [5.093, 6.725, 9.132], [9.986, 8.139, 1.355], [7.526, 6.1, 1.854], [3.8, 2.408, 0.106], [2.373, 6.2, 10.689], [0.585, 1.847, 8.914], [4.415, 4.495, 9.726], [0.83, 0.147, 4.906], [1.737, 6.905, 2.801], [9.09, 3.737, 0.464], [9.022, 2.235, 2.622], [3.622, 9.02, 2.992], [6.03, 1.061, 1.206], [6.329, 3.849, 0.156], [3.82, 5.385, 4.096], [10.715, 7.059, 9.804], [2.718, 0.46, 1.152], [5.668, 1.628, 9.444], [2.894, 8.224, 8.516], [4.246, 4.149, 1.774], [1.517, 10.224, 7.616], [2.952, 1.924, 6.702], [6.844, 3.467, 2.723], [0.031, 0.313, 0.908], [6.477, 5.8, 7.058], [6.178, 8.881, 2.851], [1.285, 6.466, 7.661], [1.521, 9.074, 0.117], [1.054, 9.825, 2.673], [3.502, 5.794, 6.759], [6.229, 0.648, 4.305], [9.908, 9.628, 9.156], [3.573, 10.262, 5.625], [7.938, 3.549, 8.702], [10.479, 4.115, 9.025], [1.085, 3.269, 0.344], [4.829, 6.871, 1.836], [3.355, 0.54, 9.153], [6.401, 5.972, 4.577], [2.285, 3.887, 8.785], [7.709, 8.185, 7.949], [10.502, 5.659, 1.138], [8.804, 10.277, 2.349], [4.735, 9.176, 0.589], [8.816, 0.619, 4.621], [2.23, 7.89, 5.606], [3.398, 1.703, 3.557], [9.852, 4.933, 3.507], [1.714, 4.316, 2.723], [8.426, 3.427, 5.554], [7.681, 0.528, 8.157], [9.836, 0.897, 7.193], [7.506, 9.033, 0.085], [5.15, 3.683, 7.508]], "Si": [[0.978, 3.301, 9.542], [4.715, 3.745, 0.297], [6.119, 0.499, 8.374], [2.072, 6.434, 6.254], [2.263, 5.568, 3.585], [1.409, 10.33, 1.133], [4.835, 8.47, 2.058]], "Zr": [[7.552, 2.382, 1.033], [9.469, 5.47, 10.115], [4.588, 0.288, 0.085], [6.558, 8.042, 9.538], [9.153, 6.749, 2.598], [9.255, 9.864, 0.294], [10.354, 0.54, 3.221], [0.937, 1.248, 6.639], [4.493, 1.311, 5.139], [10.066, 4.511, 5.512], [8.919, 9.868, 7.221], [3.82, 2.479, 8.466], [5.833, 5.378, 2.699], [2.255, 9.399, 4.332], [9.22, 2.011, 8.829], [2.629, 2.552, 1.98], [7.518, 9.834, 3.888], [7.725, 7.127, 6.032]]}}, "run_times": ["melt and quench on the learned potential PET-MAD-S 1.6 (with VASP's single points, to correct its pressure), 6 runs (99 to 102 atoms): 3,391 to 7,772 s each on 4 vCPUs (AMD EPYC, Intel Xeon).", "r²SCAN+rVV10 relaxation in VASP, 6 runs (99 to 102 atoms): 295 to 782 s each on 16 vCPUs (AMD EPYC, Intel Xeon).", "r²SCAN response to a field in VASP, 4 runs (99 to 102 atoms): 1,091 to 1,651 s each on 16 vCPUs (AMD EPYC, Intel Xeon).", "r²SCAN+rVV10 force constants in VASP, 4 runs (99 to 102 atoms): 501 to 685 s each on 16 vCPUs (AMD EPYC, Intel Xeon).", "r²SCAN+rVV10 elastic constants in VASP, with no result: 1,414 s on 16 vCPUs (AMD EPYC).", "HSE06 levels in VASP, 4 runs (99 to 102 atoms): 163 to 254 s each on 16 vCPUs (AMD EPYC, Intel Xeon).", "r²SCAN optical spectrum in VASP, 4 runs (99 to 102 atoms): 441 to 817 s each on 16 vCPUs (AMD EPYC, Intel Xeon).", "r²SCAN+rVV10 elastic constants in VASP, 5 runs (99 to 102 atoms): 765 to 1,348 s each on 16 vCPUs (AMD EPYC, Intel Xeon)."]}